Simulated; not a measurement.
{"formula": "Li2Mg3Ir2Al", "space_group": "P-4m2", "property": "optical response and colour of a metal", "method": {"name": "r²SCAN", "program": "dft", "known_error": "In our tests on 21 metals, its reflectance near 633 nm missed the measured one by 4 percentage points in the median, but by 19 to 28 in copper, TiN and AuAl₂, and in an earlier test by 38 in VN."}, "notes": ["The spectrum is that of independent particles, without local fields or spin–orbit coupling. The free electrons' damping isn't calculated, but taken as 0.1 eV. The transitions between bands are smeared by 0.1 eV, and their lifetimes, which would smooth peaks and dips, are left out.", "A reflectance is a flat surface's at normal incidence, and the colour is that of its mirror reflection in daylight. They and ε are means over polarisations. The film is free-standing and has that mean ε, and the sunlight is AM1.5G. The sphere is far smaller than the wavelength, and a value for a range is a mean over photon energy.", "The lowest plasmon is taken as the first energy at which ε₁ rises through zero with an ε₂ under 2, or under 5 if that zero is sharp. The strongest peak of energy loss can lie far higher."], "structure": {"cell": {"a": 4.396, "c": 6.242}, "sites": [["Li", "2g", 0, 0.5, 0.2581], ["Mg", "1a", 0, 0, 0], ["Mg", "1b", 0.5, 0.5, 0], ["Mg", "1c", 0.5, 0.5, 0.5], ["Ir", "2g", 0, 0.5, 0.7321], ["Al", "1d", 0, 0, 0.5]], "relaxed_in": "r²SCAN", "starting_structure": "a guess, made by putting other elements into another crystal's structure, and relaxing or resizing it with learned potentials"}, "values": {"unscreened_plasma_energy_of_free_electrons_eV": 5.67, "least_unscreened_plasma_energy_over_polarisations_eV": 5.24, "polarisation_of_plasmon_and_onset": "across c", "lowest_plasmon_eV": 6.05, "interband_onset_eV": null, "reflectance_percent": {"450 nm": 59, "550 nm": 62, "633 nm": 66, "650 nm": 66}, "permittivity_at_633_nm": {"ε1": -11, "ε2": 15}, "interband_ε2": {"0.5 eV": 62, "0.75 eV": 32, "1 eV": 37, "1.25 eV": 28, "1.5 eV": 20, "2 eV": 14, "3 eV": 8.6, "5 eV": 3.5}, "plasmonic_quality_−ε1/ε2_at_633_nm": 0.7, "colour_CIELAB": {"L*": 83, "a*": 2, "b*": 3, "C*": 4}, "sunlight_absorbed_by_an_opaque_piece_percent": 31, "daylight_through_a_10_nm_film_percent": 30, "width_of_hyperbolic_range_eV": 0.0, "absorption_of_a_small_sphere_in_water_um2_per_um3": {"400 to 700 nm": 21, "700 to 1350 nm": 4.5}, "mean_interband_ε2_from_800_to_2500_nm": 33}, "ground_state": {"method": "r²SCAN", "program": "dft", "energy_above_hull_meV_per_atom": 2, "magnetic_order": "none"}, "notes_on_the_results": {"notes": ["The free electrons' plasma energy is 5.67 eV (5.9 across c and 5.2 along c). The plasmon is given for light polarised across c, where the crystal conducts best. With the transitions between bands, the lowest plasmon lies at 6.05 eV, where that polarisation's ε₁ rises through zero and ε₂, with the free electrons' part, is 2.0. By axis, the lowest plasmons are: 6.05 eV across c and none under 8 eV (a zero at 6.14 eV is too damped) along c.", "For light polarised across c, the ε₂ of the transitions between bands is already over 1 at 0.3 eV, the lowest energy that is looked at, so no onset is given. A clear window, in which it stays under 1 just above the plasmon, is looked for only where the plasmon lies under 5 eV.", "At 633 nm, depending on the polarisation, it reflects 65% across c and 68% along c, a contrast of 2 points by the unrounded values.", "Between 0.5 and 5 eV, a small sphere of it in water absorbs with its most prominent peak at 4.48 eV, where its cross-section for each volume is 138 μm² per μm³ and ε is −2.9 + 3.2i for the polarisation that absorbs most. The sphere's plasmon needs ε₁ near −3.5 and a small ε₂.", "From 6.05 eV to 6.13 eV, ε₁ is negative for one polarisation and positive for another. But to count as hyperbolic it has to be larger in size than ε₂ in both, and no such range is 0.05 eV wide. Within that stretch it comes nearest at 6.08 eV, where ε is 0.17 + 2.0i across c and −0.16 + 2.5i along c."]}, "run_times": {"this_property": ["r²SCAN single point with independent-particle optics (8 atoms, 490 k-points, 245-point k-mesh for the optics, 88 bands, k·p interpolation between the k-points): 73 s on 4 vCPUs (Intel Xeon)."]}}